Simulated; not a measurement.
{"series": "Loss of tBu from Al(tBu)Z2 as a radical, in the gas", "what_changes": "the ligand Z, which stays", "about": "These values are gathered from the members' own records, and the series may have further members that aren't given here. A pair of members is compared in the methods that have both. The methods disagree on it if two put it in opposite orders, each by more than any stated margin, and it's otherwise too close to tell if one is within that margin. Signs are counted likewise. A percentage is null where the mean size is within the margin. Agreement between methods doesn't show that they're right.", "quantities": [{"quantity": "the reaction's enthalpy at 298 K, in kJ/mol", "methods_and_checks": ["Single points, in Gaussian bases, on PBE0-D3(BJ) structures, with shared vibrational and spin–orbit terms. CCSD(T) is in a triple-zeta basis, with MP2's correction to quadruple zeta. A member may never have been made. The check that follows covers only the members that are marked as within it. On 36 measured main-group bond enthalpies (nearly all to H, halogens or alkyls, and none of them to Ga or In), ωB97M-V is off by a mean of 10 kJ/mol (3.1%), and passes the marks that were set beforehand."], "members": [{"member": "AlH2(tBu) (Z = H)", "ωB97M-V": 293.3, "PBE0-D3(BJ)": 264.5, "r²SCAN-D4": 251.2, "ωB97M(2)": 293.2, "CCSD(T)": 288.2}, {"member": "AlMe2(tBu) (Z = Me)", "ωB97M-V": 297.8, "PBE0-D3(BJ)": 266.9, "r²SCAN-D4": 254.2, "ωB97M(2)": 296.9, "CCSD(T)": 293.0}, {"member": "Al(tBu)3 (Z = tBu, tert-butyl)", "ωB97M-V": 286.2, "PBE0-D3(BJ)": 254.9, "r²SCAN-D4": 239.3, "ωB97M(2)": 284.1, "CCSD(T)": 281.2}, {"member": "Al(tBu)Cl2 (Z = Cl)", "ωB97M-V": 301.8, "PBE0-D3(BJ)": 274.0, "r²SCAN-D4": 258.9, "ωB97M(2)": 301.0, "CCSD(T)": 298.5}], "agreement": {"margin": 4.0, "all methods": {"on_each_member's_sign": {"agree": 4, "disagree": 0}, "on_each_pair's_order": {"agree": 4, "disagree": 0, "too_close_to_tell": 2}}, "PBE0-D3(BJ) against ωB97M-V": {"on_each_member's_sign": {"agree": 4, "disagree": 0}, "on_each_pair's_order": {"agree": 4, "disagree": 0, "too_close_to_tell": 2}, "mean_difference": -29.7, "mean_absolute_difference_as_percent_of_the_mean_size": 10.1, "mean_absolute_difference_in_changes_between_members_as_percent_of_their_mean_size": 24.6}, "r²SCAN-D4 against ωB97M-V": {"on_each_member's_sign": {"agree": 4, "disagree": 0}, "on_each_pair's_order": {"agree": 4, "disagree": 0, "too_close_to_tell": 2}, "mean_difference": -43.9, "mean_absolute_difference_as_percent_of_the_mean_size": 14.9, "mean_absolute_difference_in_changes_between_members_as_percent_of_their_mean_size": 29.4}, "ωB97M(2) against ωB97M-V": {"on_each_member's_sign": {"agree": 4, "disagree": 0}, "on_each_pair's_order": {"agree": 4, "disagree": 0, "too_close_to_tell": 2}, "mean_difference": -0.975, "mean_absolute_difference_as_percent_of_the_mean_size": 0.3, "mean_absolute_difference_in_changes_between_members_as_percent_of_their_mean_size": 11.9}, "CCSD(T) against ωB97M-V": {"on_each_member's_sign": {"agree": 4, "disagree": 0}, "on_each_pair's_order": {"agree": 5, "disagree": 0, "too_close_to_tell": 1}, "mean_difference": -4.55, "mean_absolute_difference_as_percent_of_the_mean_size": 1.5, "mean_absolute_difference_in_changes_between_members_as_percent_of_their_mean_size": 10.9}}}, {"quantity": "the length of the bond that breaks, in Å", "methods_and_checks": ["Relaxed in PBE0-D3(BJ), in the DFT code. On 33 measured gas-phase bond lengths, PBE0-D3(BJ) is off by a mean of 0.009 Å (0.5%), and passes the marks that were set beforehand."], "members": [{"member": "AlH2(tBu) (Z = H)", "PBE0-D3(BJ)": 1.975}, {"member": "AlMe2(tBu) (Z = Me)", "PBE0-D3(BJ)": 1.984}, {"member": "Al(tBu)3 (Z = tBu, tert-butyl)", "PBE0-D3(BJ)": 2.003}, {"member": "Al(tBu)Cl2 (Z = Cl)", "PBE0-D3(BJ)": 1.959}]}]}